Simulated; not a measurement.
{"formula": "BaIn2O4", "space_group": "P2_1/c", "property": "relaxed structure and ground state", "method": {"name": "r²SCAN0", "program": "dft", "in_general": "The crystal is relaxed with density functional theory in a plane-wave PAW code, using r²SCAN0, a hybrid of r²SCAN with a quarter of exact exchange, with spin. DFT starts from a learned potential's guess (PET-MAD or PET-OMat) where that lies near the starting structure, and from the starting structure too where the guess goes far. A few collinear magnetic orders are tried wherever a moment survives, and the relaxation keeps the starting symmetry unless such an order lowers it. All this is at 0 K, for perfectly ordered crystals, without zero-point energy, spin–orbit coupling, a Hubbard U or long-range dispersion forces. Here r²SCAN relaxes each crystal first and searches its magnetic orders. r²SCAN0 then relaxes it again on a coarser k-mesh, and its energy is corrected to the usual mesh by the change that r²SCAN shows between the two. In HSE06, where we tested it, that leaves an error of about 2 meV per atom in an insulator, and up to 20 in a metal. Where both functionals give a crystal no moments and a gap of over 0.15 eV, and r²SCAN shows that the coarser mesh displaces its structure, that is corrected in the same way.", "caveats": ["r²SCAN0 is meant for wide gaps. In our tests, those that it put under 5 eV were 0.8 eV too wide on average."]}, "values": {"volume_Å3_per_atom": 14.49, "density_g_per_cm3": 7.06, "formation_energy_eV_per_atom": -2.158, "band_gap_eV": 3.92, "least_direct_gap_eV": 3.92, "magnetic_order": "none"}, "structure": {"cell": {"a": 10.356, "b": 5.803, "c": 14.383, "beta": 110.19}, "sites": [["Ba", "4e", 0.0792, 0.2428, 0.4378], ["Ba", "4e", 0.2464, 0.7431, 0.3094], ["In", "4e", 0.0822, 0.2424, 0.1862], ["In", "4e", 0.2732, 0.7506, 0.5706], ["In", "4e", 0.3783, 0.2463, 0.6934], ["In", "4e", 0.4443, 0.2467, 0.447], ["O", "4e", 0.0086, 0.014, 0.2661], ["O", "4e", 0.092, 0.6961, 0.4464], ["O", "4e", 0.188, 0.0415, 0.6155], ["O", "4e", 0.216, 0.5064, 0.654], ["O", "4e", 0.2843, 0.2048, 0.817], ["O", "4e", 0.3676, 0.5749, 0.9814], ["O", "4e", 0.4194, 0.0514, 0.0651], ["O", "4e", 0.4605, 0.5944, 0.1928]], "relaxed_in": "r²SCAN0", "starting_structure": "a calculated one from the Materials Project", "before_relaxation": {"space_group": "P2_1/c", "cell": {"a": 10.577, "b": 5.93, "c": 14.674, "beta": 109.97}, "sites": [["Ba", "4e", 0.0797, 0.2437, 0.4388], ["Ba", "4e", 0.2447, 0.7424, 0.3093], ["In", "4e", 0.0822, 0.2426, 0.1863], ["In", "4e", 0.2733, 0.7492, 0.5704], ["In", "4e", 0.3788, 0.2457, 0.6939], ["In", "4e", 0.4443, 0.2461, 0.4468], ["O", "4e", 0.0093, 0.0172, 0.2682], ["O", "4e", 0.0907, 0.6934, 0.4469], ["O", "4e", 0.1883, 0.0432, 0.6146], ["O", "4e", 0.2167, 0.5073, 0.6556], ["O", "4e", 0.2835, 0.2016, 0.8177], ["O", "4e", 0.3674, 0.5788, 0.9798], ["O", "4e", 0.4186, 0.0523, 0.0652], ["O", "4e", 0.4602, 0.5962, 0.1917]]}}, "notes_on_the_results": {"notes": ["Relaxed BaIn₂O₄: space group P2_1/c, 56 atoms in the primitive cell, 14.49 Å³ per atom, 7.06 g/cm³", "Neighbours: Ba1 has 11 O at 2.63 to 3.38 Å [1 more O at 3.57 Å]. Ba2 has 10 O at 2.58 to 3.49 Å and 4 In at 3.43 to 3.54 Å [1 more O at 3.67 Å]. In1 has 6 O at 2.06 to 2.30 Å [InO₆ octahedron, uneven bonds, angles 78 to 97°]. In2 has 6 O at 2.07 to 2.34 Å [InO₆ octahedron, uneven bonds, angles 78 to 105°]. In3 has 6 O at 2.11 to 2.35 Å. In4 has 6 O (5 at 2.05 to 2.31 and 1 at 2.68 Å). O1 has 2 In at 2.06 and 2.07 Å (166° apart) and 4 Ba (3 at 2.67 to 2.82 and 1 at 3.17 Å). O2 has 2 In at 2.12 and 2.14 Å (164° apart) and 4 Ba at 2.63 to 3.18 Å. O3 and O4 have 3 In at 2.07 to 2.24 Å and 3 Ba (1 at 2.59 to 2.68 and 2 at 3.08 to 3.31 Å). O5 has 3 In (1 at 2.05, 1 at 2.30 and 1 at 2.32 Å) and 3 Ba (1 at 2.62, 1 at 3.19 and 1 at 3.23 Å). O6 has 3 In (1 at 2.11, 1 at 2.12 and 1 at 2.15 Å) and 2 Ba at 2.58 and 3.38 Å. O7 has 4 In at 2.15 to 2.35 Å and 2 Ba at 3.49 and 3.57 Å. O8 has 4 In (3 at 2.11 to 2.30 and 1 at 2.68 Å) and 1 Ba at 3.32 Å. The shortest In–In distance is 3.02 Å and Ba–Ba 3.97 Å.", "Formation energy: −2.158 eV per atom, from bcc Ba (space group Im-3m), tetragonal In (space group I4/mmm) and O₂ molecules.", "Magnetism: no moments.", "r²SCAN had relaxed the crystal to 14.80 Å³ per atom.", "Band gap (r²SCAN0): 3.92 eV, direct, at Γ. On this structure r²SCAN's gap is 1.99 eV, and direct. r²SCAN0 is meant for wide gaps. In our tests, those that it put under 5 eV were 0.8 eV too wide on average."]}, "run_times": {"this_calculation": ["The learned potential PET-MAD, first guess at the structure, which DFT may not use (56 atoms): 16 s on 4 vCPUs (Intel Xeon).", "r²SCAN single point, 3 runs (56 atoms): from 15 s (8 k-points) to 1.8 min (12 k-points, spin-polarised) on 4 vCPUs, summing to 3.0 min.", "r²SCAN single point (56 atoms, 48 k-points): 19 s on 16 vCPUs (AMD EPYC).", "r²SCAN relaxation (56 atoms, 12 k-points, 5 steps): 46 s on 4 vCPUs (AMD EPYC 9R45).", "r²SCAN0 relaxation (56 atoms, 8 k-points, 6 steps): 3.7 min on 32 vCPUs (AMD EPYC).", "r²SCAN single point with band energies, 2 runs (56 atoms, 12 k-points): 24 s (bands at 11 k-points) and 95 s (bands at 47 k-points) on 16 vCPUs (AMD EPYC).", "r²SCAN0 single point with band energies (56 atoms, 12 k-points, bands at 2 k-points): 78 s on 32 vCPUs (AMD EPYC).", "Together these used 3.5 vCPU-hours."]}}